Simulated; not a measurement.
{"formula": "KInCl2F2", "space_group": "P4/mmm", "property": "effective masses", "method": {"name": "r²SCAN without spin–orbit coupling or phonons, as the bare bands' conductivity masses, averaged over each edge's carriers at 300 K", "program": "The DFT code and BoltzTraP2 26.3.1", "known_error": "In our tests against HSE06 with spin–orbit coupling, r²SCAN's mean masses were 8% off for the electrons of 12 semiconductors and 13% off for the holes of nine, which were mostly too light."}, "notes": ["A carrier's mass is the harmonic mean over directions.", "The distance to the next band is the least at one k-point, among the states within 0.1 eV of the edge.", "The remaining notes are on the crystal's structure and ground state.", "The gap of a halide in r²SCAN is typically 25 to 35% too narrow, by our tests."], "values": {"electron_mass_mₑ": 0.42, "electron_masses_by_direction_mₑ": {"in the ab plane": 0.55, "along c": 0.29}, "electron_density_of_states_mass_mₑ": 0.44, "effective_density_of_conduction_states_at_300_K_per_cm3": 7.2e+18, "conduction_bottom_at": "Γ", "distance_to_the_next_conduction_band_eV": 2.9, "hole_mass_mₑ": 1.2, "hole_masses_by_direction_mₑ": {"in the ab plane": 2.5, "along c": 0.56}, "hole_density_of_states_mass_mₑ": 1.6, "effective_density_of_valence_states_at_300_K_per_cm3": 4.9e+19, "valence_top_at": "A", "distance_to_the_next_valence_band_eV": 0.54}, "structure": {"cell": {"a": 4.166, "c": 8.194}, "sites": [["K", "1a", 0, 0, 0], ["In", "1d", 0.5, 0.5, 0.5], ["Cl", "2h", 0.5, 0.5, 0.1977], ["F", "2e", 0, 0.5, 0.5]], "relaxed_in": "r²SCAN", "starting_structure": "a calculated one, made by putting other elements into a structure from the Materials Project or the Crystallography Open Database and relaxing it with the learned potential PET-OMat"}, "ground_state": {"method": "r²SCAN", "program": "dft", "energy_above_hull_meV_per_atom": 18, "magnetic_order": "none"}, "run_times": {"this_property": ["r²SCAN single point with band energies, 4 runs (6 atoms, 64 k-points): from 8 s (bands at 50 k-points) to 16 s (bands at 259 k-points) on 4 vCPUs (Intel Xeon), summing to 46 s.", "r²SCAN single point with band energies, 2 runs (6 atoms, 64 k-points, bands at 320 k-points): 5 to 6 s each on 16 vCPUs (Intel Xeon).", "BoltzTraP2, band interpolation and Boltzmann transport (6 atoms, 5 bands, 647 irreducible k-points): 20 s on 4 vCPUs (AMD EPYC).", "Together these used 7.3 vCPU-minutes."]}}